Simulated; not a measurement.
{"formula": "MgAg2In", "space_group": "Fm-3m", "property": "surface energy and work function", "of": {"face": "(1 1 1)", "terminations": ["In, with Ag at 0.97 Å beneath it as cut", "Ag, with Mg at 0.97 Å beneath it as cut"]}, "method": {"name": "r²SCAN on a slab", "program": "dft", "known_error": "In our r²SCAN tests, work functions were 0.2 eV too low on average and up to 0.7 (37 faces of 16 crystals), and five elements' mean surface energies within 21% of measurement; compounds' are untested."}, "notes": ["The surface stress is rough: in our test on one face of a metal, it went from 0.8 to 1.9 N/m with the mesh and the thickness.", "The cut breaks 20.6 Ag–In (2.90 Å), 15.5 Ag–Ag (3.35 Å), 15.5 Mg–In (3.35 Å) and 10.3 Mg–Ag (2.90 Å) bonds per nm², for the two new faces together.", "The slab's two sides differ, so its energy and stress are their means, and any pair of numbers is in the order of the terminations.", "The slab is bare and stoichiometric. A learned potential (PET-OMat) chose its cut and starting positions, from which r²SCAN relaxed it, with its middle held. A reconstruction may have been missed, and no other thickness was tried."], "values": {"mean_surface_energy_J_per_m2": 1.04, "work_function_eV": [4.31, 3.92], "mean_tensile_surface_stress_averaged_over_directions_N_per_m": 0.9, "outer_atoms_move_out_from_slab_middle_A": [{"In": -0.03}, {"Ag": -0.28}]}, "structure": {"cell": {"a": 6.69}, "sites": [["Mg", "4a", 0, 0, 0], ["Ag", "8c", 0.25, 0.25, 0.25], ["In", "4b", 0.5, 0.5, 0.5]], "relaxed_in": "r²SCAN", "starting_structure": "a calculated one from the Materials Project", "slab": {"atoms": 16, "thickness_A": 15.5, "surface_cell": {"a": 4.73, "b": 4.73, "gamma": 120.0}}}, "ground_state": {"method": "r²SCAN", "program": "dft", "energy_above_hull_meV_per_atom": 0, "magnetic_order": "none"}, "notes_on_the_results": {"notes": ["Another cut of this face gives 0.97 J/m², as the mean of its two sides.", "Another cut of this face gives 1.02 J/m²."]}, "run_times": {"this_property": ["The learned potential PET-OMat, first guess at the structure, which DFT may not use (4 atoms): 11 s on 4 vCPUs (AMD EPYC).", "The learned potential PET-OMat, screening and relaxations of candidate slabs, 3 runs (at most 112 atoms): from 34 s (1 face) to 1.7 min (8 faces) on 16 vCPUs, summing to 2.9 min.", "r²SCAN relaxation in a fixed cell, 6 runs (cell with vacuum): from 16 s (16 atoms, 64 k-points, 5 steps) to 92 s (32 atoms, 40 k-points, 5 steps) on 16 vCPUs (AMD EPYC), summing to 4.9 min.", "r²SCAN single point, 8 runs: from 18 s (16 atoms, 144 k-points, cell with vacuum) to 1.7 min (32 atoms, 84 k-points, cell with vacuum) on 16 vCPUs (AMD EPYC), summing to 6.0 min.", "r²SCAN single point, 3 runs (4 atoms): from 30 s (2,448 k-points) to 50 s (3,024 k-points) on 4 vCPUs (AMD EPYC), summing to 1.8 min.", "Together these used 3.8 vCPU-hours.", "These runs were for 6 cuts of its faces together."]}}